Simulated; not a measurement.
{"formula": "BaCo2Ge2", "space_group": "I4/mmm", "property": "surface energy and work function", "of": {"face": "(1 0 1)", "termination": "Ge, with Co at 0.37 Å beneath it as cut"}, "method": {"name": "r²SCAN on a slab", "program": "dft", "known_error": "In our r²SCAN tests on four faces of Fe and Ni, work functions were 0.25 to 1.0 eV too low, and Fe's mean surface energy matched measurement; other magnets' are untested."}, "notes": ["The slab was started in the crystal's magnetic order, and no other was tried at the face.", "The surface stress is rough: in our test on one face of a metal, it went from 0.8 to 1.9 N/m with the mesh and the thickness.", "The moments are sizes, for each element's outermost atoms, however deep those lie. Each is within a sphere whose radius is about 0.4 of its atom's shortest bond, so a change in that bond at the face changes the value by that alone.", "The cut breaks 15.4 Ba–Ge (3.44 to 3.47 Å), 7.7 Ba–Co (3.63 Å), 7.7 Co–Co (2.89 to 2.92 Å), 7.7 Co–Ge (2.34 Å) and 3.8 Ba–Ba (4.11 Å) bonds per nm², for the two new faces together.", "The slab is bare and stoichiometric. A learned potential (PET-OMat) chose its cut and starting positions, from which r²SCAN relaxed it. A reconstruction may have been missed, and no other thickness was tried.", "The remaining notes are on the crystal's structure and ground state.", "r²SCAN puts the magnetic metals Cr, Fe and Co too low in energy beside many of their compounds, so one that has been made can seem unstable, most of all where that element is among its competing phases.", "r²SCAN can give a metal moments that are too large, or that the real one lacks, and can choose the wrong order."], "caution": "The crystal's structure or ground state is in some doubt; see the notes after the results.", "values": {"surface_energy_J_per_m2": 1.08, "work_function_eV": 4.17, "tensile_surface_stress_averaged_over_directions_N_per_m": -0.1, "outer_atoms_move_out_from_slab_middle_A": {"Ge": 0.12}, "moment_within_spheres_of_topmost_atoms_μB": {"Co": 1.63}, "their_moment_within_spheres_in_the_crystal_μB": {"Co": 1.3}}, "structure": {"cell": {"a": 4.107, "c": 11.963}, "sites": [["Ba", "2a", 0, 0, 0], ["Co", "4d", 0, 0.5, 0.25], ["Ge", "4e", 0, 0, 0.3439]], "relaxed_in": "r²SCAN", "starting_structure": "a calculated one from the Materials Project", "slab": {"atoms": 30, "thickness_A": 11.7, "surface_cell": {"a": 6.64, "b": 8.21, "gamma": 72.2}}}, "ground_state": {"method": "r²SCAN", "program": "dft", "energy_above_hull_meV_per_atom": 53, "magnetic_order": "antiferromagnetic"}, "notes_on_the_results": {"notes": ["Another cut of this face gives 1.11 J/m².", "The remaining notes are on the crystal's structure and ground state.", "In its magnetic order, a distortion strains the crystal by up to 0.6%, which is averaged out in the structure that is given."]}, "run_times": {"this_property": ["The learned potential PET-OMat, first guess at the structure, which DFT may not use (10 atoms): 9 s on 4 vCPUs (AMD EPYC).", "The learned potential PET-OMat, screening and relaxations of candidate slabs, 3 runs (at most 96 atoms): from 53 s (1 face) to 4.0 min (12 faces) on 16 vCPUs, summing to 6.4 min.", "r²SCAN relaxation in a fixed cell, 4 runs (spin-polarised, cell with vacuum): from 55 s (20 atoms, 49 k-points, 5 steps) to 2.8 min (40 atoms, 25 k-points, 7 steps) on 16 vCPUs (AMD EPYC), summing to 8.2 min.", "r²SCAN single point, 7 runs (spin-polarised): from 55 s (10 atoms, 1,100 k-points) to 3.0 min (30 atoms, 63 k-points, cell with vacuum) on 16 vCPUs (AMD EPYC), summing to 12 min.", "Together these used 7.2 vCPU-hours.", "These runs were for 4 cuts of its faces together."]}}